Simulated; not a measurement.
{"formula": "La2AuO2", "space_group": "I4/mmm", "property": "plasma frequency and Fermi velocity", "method": {"name": "r²SCAN", "program": "The DFT code and BoltzTraP2 26.3.1", "known_error": "In our tests on 28 metals, its plasma frequencies missed the measured ones by 13% in the median and were mostly too high, most of all in the magnets Fe and FeSn, at 1.7 and 2.6 times the measured."}, "notes": ["BoltzTraP2 interpolated the bands from 525 irreducible k-points. The sums over the Fermi surface are at 300 K, without spin–orbit coupling. The plasma frequency is Drude's, unscreened. All electrons are taken to have one mean free path λ, which isn't calculated. Correlations that make electrons heavier are left out."], "values": {"plasma_frequency_eV": 3.24, "rms_fermi_velocity_1e5_m_per_s": 5.51, "resistivity_times_mean_free_path_1e-16_ohm_m2": 25.9, "lowest_plasma_frequency_eV": 0.47, "highest_plasma_frequency_eV": 3.96, "resistivity_times_mean_free_path_along_best_axis_1e-16_ohm_m2": 17.4, "resistivity_times_mean_free_path_along_worst_axis_1e-16_ohm_m2": null}, "structure": {"cell": {"a": 4.081, "c": 12.754}, "sites": [["La", "4e", 0, 0, 0.3454], ["Au", "2a", 0, 0, 0], ["O", "4d", 0, 0.5, 0.25]], "relaxed_in": "r²SCAN", "starting_structure": "a calculated one from the Open Quantum Materials Database"}, "ground_state": {"method": "r²SCAN", "program": "dft", "energy_above_hull_meV_per_atom": 0, "magnetic_order": "none"}, "notes_on_the_results": {"notes": ["The plasma frequency is 3.96 eV in the ab plane and 0.47 along c, with a root mean square of 3.24. On their own k-mesh, these sums have 0.28 states per eV and atom at the Fermi level.", "The resistivity times λ is 17.4 × 10⁻¹⁶ Ω m² in the ab plane and 1200 along c, with a harmonic mean of 25.9. A product of over 999 isn't given as a value, since it is only rough, and the k-mesh's noise can make it far too low."]}, "run_times": {"this_property": ["r²SCAN single point with band energies, 4 runs (5 atoms, 400 k-points): from 10 s (bands at 87 k-points) to 19 s (bands at 320 k-points) on 4 vCPUs (AMD EPYC), summing to 61 s.", "r²SCAN single point with band energies (5 atoms, 400 k-points, bands at 525 k-points): 9 s on 16 vCPUs (AMD EPYC).", "BoltzTraP2, band interpolation and Boltzmann transport, 3 runs (5 atoms, 3 bands): from 4 s (87 irreducible k-points) to 4 s (525 irreducible k-points) on 4 vCPUs (Intel Xeon), summing to 12 s.", "Together these used 7.3 vCPU-minutes."]}}